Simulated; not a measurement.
{"formula": "Zr2TeSe3", "space_group": "C2/m", "property": "spin–orbit splittings at the band edges", "method": {"name": "r²SCAN with spin–orbit coupling", "program": "dft", "known_error": "In our tests on 11 semiconductors with no atom heavier than tellurium, r²SCAN's split-off energies were typically 5% under the measured ones (in Carrier and Wei, arXiv:cond-mat/0403409), while its gaps are usually too narrow, and its spin splittings have had only one test against measurement (Sakano et al., arXiv:1205.3005)."}, "notes": ["The bands, and so the gap, were made self-consistent with spin–orbit coupling, with no atom moved."], "caution": "The crystal's structure or ground state is in some doubt; see the notes after the results.", "values": {"r²SCAN_gap_without_the_coupling_eV": 0.11, "r²SCAN_gap_with_the_coupling_eV": 0.0}, "structure": {"cell": {"a": 14.427, "b": 3.84, "c": 13.296, "beta": 117.56}, "sites": [["Zr", "4i", 0.2463, 0, 0.1213], ["Zr", "4i", 0.2526, 0, 0.6242], ["Te", "4i", 0.1077, 0, 0.7196], ["Se", "4i", 0.1287, 0, 0.23], ["Se", "4i", 0.3715, 0, 0.0186], ["Se", "4i", 0.3705, 0, 0.5177]], "relaxed_in": "r²SCAN+rVV10", "starting_structure": "a calculated one from the Alexandria database"}, "ground_state": {"method": "r²SCAN+rVV10", "program": "dft", "energy_above_hull_meV_per_atom": 6, "magnetic_order": "none"}, "notes_on_the_results": {"notes": ["With the coupling any gap is under 0.05 eV in this functional, so there are no band edges to tell of.", "HSE06 with the coupling keeps a gap, of 0.23 eV.", "The remaining notes are on the crystal's structure and ground state.", "In r²SCAN+rVV10, a gap as narrow as this crystal's is often half the real one, or less.", "Spin–orbit coupling takes the ground state's density of states at the Fermi level from 0.00 to 0.03 per eV per atom."]}, "run_times": {"this_property": ["r²SCAN single point, 2 runs (12 atoms): 12 s (36 k-points) and 24 s (135 k-points) on 4 vCPUs.", "r²SCAN single point with band energies, 2 runs (12 atoms, 80 k-points): 10 s (bands at 28 k-points) and 15 s (bands at 132 k-points) on 16 vCPUs (AMD EPYC).", "r²SCAN+SOC single point with band energies (12 atoms, 54 k-points, with a search for the band edges over many further k-points): 41 s on 16 vCPUs (AMD EPYC).", "Together these used 20 vCPU-minutes."]}}